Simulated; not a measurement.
{"formula": "K3Co2Br8", "space_group": "R-3m", "property": "orbital make-up of the electronic states", "method": {"name": "r²SCAN+U+rVV10 (U = 2.3 eV on Co), with Löwdin's projections of the states", "program": "our DFT code", "known_error": "In our tests on eleven compounds of Cr to Ni, VASP's U, which acts on other orbitals than our DFT code's, gave the d states 1 to 9 points more of the valence edge, in one made the lowest empty state another band's, and moved the d states' centre up by up to 0.4 eV and the anion's p down by up to 0.6 in the five where those were compared, while another choice of orbitals often changes a share by 10 to 60% of itself."}, "notes": ["Our DFT code projects the states on free atoms' orbitals, made orthogonal by Löwdin's method, and our own script averages over energy, so counts and shares are approximate.", "A shell's centre is the mean energy of the middle 80% of its filled states, over all its element's atoms, and its marks are the means around their 10% and 90% points. Its count includes its share of the bonds, so a formally empty shell has one too.", "Energies are from the Fermi level, and states are counted down to −12 eV, or −17 for K 3p and Br 4p. A shell may have gaps between its marks, so its centre is a mean and needn't be a level. Weight in a distant band can pull a mark far out, and the centre too.", "The U lowers the filled states of the shell that it acts on and raises the empty ones, so these figures depend on its size.", "Densities of states are of both spins, and are converged to about 5%, except beside narrow peaks and in dips. Those at the Fermi level are averaged over about 0.1 eV, so beside a steep edge they take in its tail.", "The empty d shell of K isn't projected on, though those of Ca, Sr and Ba are. So the other atoms' figures take in part of that weight, and can read up to about a fifth higher than they would beside one of those three.", "The rest of the states lies in shells that aren't named, such as most elements' outer s, or in no orbital, as between the atoms. Most metals' empty p shells aren't projected on, so their neighbours' counts and shares take in part of that weight.", "These states are calculated without spin–orbit coupling, which would split Br 4p.", "The remaining notes are on the crystal's structure and ground state.", "r²SCAN+U+rVV10 can choose the wrong magnetic order, or give one to a crystal that really has none."], "caution": "The crystal's structure or ground state is in some doubt; see the notes after the results.", "values": {"filled_shells": {"K 3p": {"electrons_per_atom": 6.0, "centre_eV": -12.45, "lower_mark_eV": -12.5, "upper_mark_eV": -12.4}, "Co 3d": {"electrons_per_atom": 7.3, "centre_eV": -3.21, "lower_mark_eV": -4.8, "upper_mark_eV": -0.6}, "Br 4p": {"electrons_per_atom": 5.6, "centre_eV": -1.54, "lower_mark_eV": -3.3, "upper_mark_eV": -0.4}}, "states_at_the_fermi_level_per_eV_per_atom": 0.57, "mean_states_per_eV_per_atom_in_ranges_from_the_fermi_level": {"−1.5 to 0 eV": 1.35, "−0.3 to 0 eV": 0.81, "0 to 0.3 eV": 0.26, "0 to 1.5 eV": 0.052}, "shares_at_the_fermi_level_percent": {"Br 4p": 90, "Co 3d": 9, "the rest": 1}, "states_at_the_fermi_level_per_eV_per_atom_of_its_element": {"Co 3d": 0.34, "Br 4p": 0.82}}, "structure": {"cell": {"a": 7.226, "c": 27.6}, "sites": [["K", "3a", 0, 0, 0], ["K", "6c", 0, 0, 0.2044], ["Co", "6c", 0, 0, 0.4035], ["Br", "6c", 0, 0, 0.3179], ["Br", "18h", 0.1587, 0.8413, 0.1034]], "relaxed_in": "r²SCAN+U+rVV10 (U = 2.3 eV on Co)", "starting_structure": "a calculated one from the Alexandria database"}, "ground_state": {"method": "r²SCAN+U+rVV10", "program": "our DFT code", "energy_above_hull_meV_per_atom": 85, "magnetic_order": "antiferromagnetic", "kind_of_order_is_decided_in_this_method": false}, "notes_on_the_results": {"notes": ["Within 1.5 eV of the Fermi level the density of states, per eV and atom and averaged over about 0.1 eV, is highest (2.17) at −0.55 eV. It stays above half of that from −1.03 to −0.23 eV. Within 1.5 eV of the Fermi level it is lowest (0.000) at the upper end of that range.", "The remaining notes are on the crystal's structure and ground state.", "The magnetic order is undecided, since the lowest states are too close to rank with confidence.", "The electrons with a U may settle in several states, and this is the lowest that a search found in this cell.", "The crystal comes out as a metal with its U, which suits insulators: a U favours moments, and an order of charges or orbitals that would open a gap can be missed."]}, "run_times": {"this_property": ["Our DFT code, r²SCAN+U+rVV10 single point with density of states (26 atoms, 6×6×6 k-mesh, 11×11×11 k-mesh for the density of states, spin-polarised): 5.9 min on 16 vCPUs (Intel Xeon)."]}}